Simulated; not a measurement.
{"formula": "Cd5(BO3)3F", "space_group": "Cm", "property": "Seebeck coefficient against doping and temperature", "of": {"carriers": "holes"}, "method": {"name": "Boltzmann equation at a constant relaxation time, on HSE06's bands with spin–orbit coupling, as our own script fitted them to its levels and r²SCAN's", "program": "The DFT code and BoltzTraP2 26.3.1", "known_error": "In our only tests with gaps over 1 eV in r²SCAN, on three oxides and TiCoSb, whose gaps reach 2.2 eV, it fell short of all 14 measured coefficients, typically by a third."}, "notes": ["BoltzTraP2 interpolated the bands from 148 k-points that symmetry leaves distinct, and misses further points near the edges by about 1 meV.", "Each mass is that of one parabolic band with as many holes and the same conductivity or Seebeck coefficient.", "The values without an axis are for grains of all orientations side by side. In so low a symmetry the axes are the conductivity's principal ones, which are found anew at each doping and temperature.", "While one sign of carrier conducts, the coefficient depends on how the relaxation time changes with energy, and not on its length. The second set of values has scattering in proportion to the density of states, which in doped crystals missed measurements by more, nearly always falling short, and sometimes had the wrong sign.", "Doping only moves the Fermi level in the static crystal's bands, which is crude at 10²¹ per cm³. Phonon drag and polarons are left out, and whether the crystal can be so doped or so heated isn't calculated.", "The remaining notes are on the crystal's structure and ground state.", "The gap of an oxide of Zn, Cd, In or tetravalent Sn in r²SCAN is often half the real one."], "caution": "Some of these results are doubtful; see the notes after them.", "structure": {"cell": {"a": 8.039, "b": 15.888, "c": 3.431, "beta": 99.59}, "sites": [["Cd", "2a", 0, 0, 0], ["Cd", "4b", 0.1076, 0.3813, 0.2874], ["Cd", "4b", 0.2296, 0.1765, 0.6274], ["B", "2a", 0.3512, 0, 0.6775], ["B", "4b", 0.4106, 0.3032, 0.0453], ["O", "2a", 0.1794, 0, 0.5796], ["O", "4b", 0.0497, 0.1448, 0.0613], ["O", "4b", 0.2552, 0.3263, 0.8391], ["O", "4b", 0.4215, 0.2273, 0.2394], ["O", "4b", 0.4373, 0.0753, 0.7259], ["F", "2a", 0.7947, 0, 0.395]], "relaxed_in": "r²SCAN", "starting_structure": "a measured one from the Crystallography Open Database"}, "values": {"net_doping_per_cm3": [1e+18, 1e+19, 1e+20, 1e+21], "seebeck_coefficient_microvolt_per_K": {"300 K": [766, 568, 370, 171], "600 K": [817, 618, 420, 221], "900 K": [852, 654, 455, 257]}, "seebeck_coefficient_with_scattering_by_density_of_states_microvolt_per_K": {"300 K": [731, 532, 336, 148], "600 K": [813, 614, 416, 222], "900 K": [864, 665, 467, 272]}, "seebeck_coefficient_by_axis_microvolt_per_K": {"best conducting": {"300 K": [765, 566, 368, 168], "600 K": [810, 611, 413, 213], "900 K": [843, 645, 446, 248]}, "second": {"300 K": [768, 569, 371, 172], "600 K": [812, 613, 415, 215], "900 K": [848, 650, 452, 254]}, "third": {"300 K": [771, 573, 375, 181], "600 K": [852, 654, 455, 260], "900 K": [885, 687, 488, 290]}}, "conductivity_over_relaxation_time_1e18_per_ohm_m_s": {"300 K": [0.0034, 0.034, 0.33, 3.0], "600 K": [0.0021, 0.021, 0.21, 2.0], "900 K": [0.0017, 0.017, 0.17, 1.6]}, "conductivity_over_relaxation_time_by_axis_1e18_per_ohm_m_s": {"best conducting": {"300 K": [0.0066, 0.066, 0.65, 5.9], "600 K": [0.0041, 0.041, 0.4, 3.7], "900 K": [0.003, 0.03, 0.3, 2.8]}, "second": {"300 K": [0.0021, 0.021, 0.21, 1.9], "600 K": [0.0013, 0.013, 0.13, 1.2], "900 K": [0.001, 0.01, 0.1, 0.95]}, "third": {"300 K": [0.0014, 0.014, 0.13, 1.2], "600 K": [0.001, 0.01, 0.1, 0.98], "900 K": [0.00094, 0.0094, 0.094, 0.92]}}, "fermi_level_below_the_valence_band_top_eV": {"300 K": [-0.18, -0.12, -0.06, 0.01], "600 K": [-0.41, -0.29, -0.17, -0.04], "900 K": [-0.65, -0.47, -0.29, -0.11]}, "conductivity_mass_in_electron_masses": {"300 K": [8.4, 8.4, 8.5, 9.4], "600 K": [13, 13, 13, 14], "900 K": [17, 17, 17, 18]}, "seebeck_mass_in_electron_masses": {"300 K": [8.3, 8.3, 8.2, 7.4], "600 K": [6.1, 6.1, 6.1, 5.7], "900 K": [5.4, 5.4, 5.3, 5.2]}, "highest_power_factor_over_relaxation_time_1e10_W_per_m_K2_s": {"300 K": 8.9, "600 K": 9.7, "900 K": 10}, "doping_at_that_power_factor_per_cm3": {"300 K": 8e+20, "600 K": 1e+21, "900 K": 1e+21}, "seebeck_coefficient_at_that_power_factor_microvolt_per_K": {"300 K": 191, "600 K": 221, "900 K": 257}, "gap_of_these_bands_eV": 3.38}, "ground_state": {"method": "r²SCAN", "program": "dft", "energy_above_hull_meV_per_atom": 1, "magnetic_order": "none"}, "notes_on_the_results": {"notes": ["The holes are so heavy that they may hop rather than move in bands, which the calculation assumes.", "The bands are r²SCAN's, corrected by a fit to HSE06's own levels at 39 k-points. Near the edges the fit misses a point that is left out of it by about 2 meV, on average.", "The bands have a gap of 3.38 eV, against a gap of 2.26 eV in r²SCAN with spin–orbit coupling.", "Within 0.3 eV of their top, the valence bands have maxima at a point near k = (0.08, 0.98, 0.3) (2 valleys), at a point near k = (0.6, 0, −0.26) (2 valleys, 0.12 eV lower) and at a point near k = (0.2, 1, −0.07) (2 valleys, in one spin–orbit branch, 0.14 eV lower). Here k is in the reciprocal axes of the conventional cell. Valleys with a barrier of under 15 meV between them count as one. Where the coupling parts the spins, a valley that is named for a point may lie beside it.", "The highest power factor is sought among the dopings of 10¹⁷ to 10²¹ per cm³ that give the coefficient the carriers' own sign, and leave the Fermi level within 0.5 eV of the gap. At 600 and 900 K it is still rising at one of those limits."]}, "run_times": {"this_property": ["r²SCAN+SOC single point with band energies, 4 runs (18 atoms, 48 k-points): from 19 s (bands at 9 k-points) to 40 s (bands at 64 k-points) on 16 vCPUs (AMD EPYC), summing to 2.0 min.", "Gaussian-process model of a hybrid's correction to the bands, 3 runs: 1 to 2 s each on 4 vCPUs (AMD EPYC), summing to 5 s.", "HSE06+SOC single point with band energies, 3 runs (18 atoms, 20 k-points, light settings): from 2.6 min (bands at 9 k-points) to 2.8 min (bands at 12 k-points) on 16 vCPUs (AMD EPYC), summing to 8.1 min.", "BoltzTraP2, band interpolation and Boltzmann transport (18 atoms, 18 bands, 148 irreducible k-points): 8 s on 4 vCPUs (AMD EPYC).", "BoltzTraP2, band interpolation and search for valleys (18 atoms, 18 bands, 148 irreducible k-points): 4 s on 4 vCPUs (AMD EPYC).", "Together these used 2.7 vCPU-hours."]}}